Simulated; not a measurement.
{"formula": "K2SiF6", "space_group": "P6_3mc", "property": "relaxed structure and formation energy", "method": {"name": "r²SCAN", "program": "dft", "known_error": "On oxides and halides in our tests, it missed measured formation enthalpies by 0.07 eV per atom and volumes by 1% on average. Its competing phases and elements may have used one too. Put on one zero, their energies agreed within 0.13 meV per atom in nine of ten, but about one magnetic run in fifty ended in another state."}, "notes": ["A learned potential took the relaxation's first steps, and DFT finished it. No distortion of lower symmetry was looked for, except any that an order of spins or orbitals brings, so the crystal may be unstable against one.", "The hull is built from a list of measured and predicted phases of these elements, in the same method. Most of those were relaxed by a learned potential and then loosely by DFT, which in a few left the potential's cell as it was.", "A label such as K1 counts that element's sites, in the structure's order.", "The formation energy is relative to bcc K, diamond Si and F₂ molecules.", "The gap of a halide in r²SCAN is typically 25 to 35% too narrow, by our tests."], "values": {"formation_energy_eV_per_atom": -3.418, "energy_above_hull_meV_per_atom": 0, "cohesive_energy_eV_per_atom": 4.71, "band_gap_eV": 8.62, "gap_is_direct": true, "least_direct_gap_eV": 8.62, "density_g_per_cm3": 2.95, "volume_Å3_per_atom": 13.77, "magnetic_order": "none", "dimensions_of_bonding": 3, "is_polar": true, "nearest_neighbours_Å": {"Si–F": 1.69, "K–F": 2.78}, "neighbours": {"K1": "12 F (3 at 2.82, 6 at 2.85 and 3 at 3.03 Å) [distorted KF₁₂ cuboctahedron]", "K2": "12 F (3 at 2.78, 6 at 2.81 and 3 at 2.86 Å) [distorted KF₁₂ anticuboctahedron]", "Si": "6 F (3 at 1.69 and 3 at 1.70 Å) [SiF₆ octahedron]", "F1": "1 Si at 1.69 Å and 4 K (2 at 2.81, 1 at 2.82 and 1 at 3.03 Å)", "F2": "1 Si at 1.70 Å and 4 K (1 at 2.78, 2 at 2.85 and 1 at 2.86 Å)"}, "shortest_distances_of_other_pairs_Å": {"K–Si": 3.41, "K–K": 3.81}, "lowest_mixture_of_other_formulas": [{"formula": "K3SiF7", "space_group": "P4/mbm", "share_of_atoms": 0.611, "formation_energy_eV_per_atom": -3.329, "structure_is_from": "the Materials Project"}, {"formula": "KSiF5", "space_group": "Imm2", "share_of_atoms": 0.389, "formation_energy_eV_per_atom": -3.37, "structure_is_from": "Alexandria"}], "energy_above_that_mixture_meV_per_atom": -73}, "measured": ["Measured at an unlisted temperature: a = 5.646 Å and c = 9.232 Å (Gramaccioli and Campostrini, The Canadian Mineralogist, 2007; COD 9010636). The relaxed volume is 2.7% smaller. In the measured cell, the relaxed fractional coordinates put every atom within 0.03 Å of its measured place.", "Measured on K2SiF6 (hieratite, Fm-3m): density 2.668 g/cm³ (measured specific gravity).", "Measured on K2SiF6 (cubic, Fm-3m): density 2.66 g/cm³.", "Measured on K2SiF6 (Fm-3m): formation enthalpy -2956 kJ/mol (298.15 K, National Bureau of Standards evaluated thermochemical data).", "Measured on K2SiF6 (Fm-3m): formation enthalpy -2956 kJ/mol, or -3.4041 eV/atom (298 K).", "Measured on K2SiF6 (Fm-3m): formation enthalpy -2956 kJ/mol (298 K).", "Measured on K2SiF6 (Fm-3m): optical gap 9.6 eV (powder, 7.3 K, exciton peak in synchrotron VUV luminescence excitation spectrum).", "Measured: volume 14.16 Å³/atom (diffraction)."], "structure": {"cell": {"a": 5.596, "c": 9.142}, "sites": [["K", "2a", 0, 0, 0], ["K", "2b", "1/3", "2/3", 0.2214], ["Si", "2b", "1/3", "2/3", 0.8393], ["F", "6c", 0.1887, 0.8113, 0.7351], ["F", "6c", 0.4756, 0.5244, 0.9479]], "relaxed_in": "r²SCAN", "before_relaxation": {"source": "a measured one from the Crystallography Open Database", "space_group": "P6_3mc", "cell": {"a": 5.646, "c": 9.232}, "sites": [["K", "2a", 0, 0, 0], ["K", "2b", "1/3", "2/3", 0.2192], ["Si", "2b", "1/3", "2/3", 0.8364], ["F", "6c", 0.1912, 0.8088, 0.734], ["F", "6c", 0.4736, 0.5264, 0.9431]]}}, "notes_on_the_results": {"notes": ["Another structure of this formula, a measured one (COD 2106022) in space group Fm-3m, is level with the crystal, and its volume is about 5% larger.", "The relaxed crystal is itself among the listed phases, one from the Materials Project, and the Materials Project or the COD lists a sample in its space group.", "No moments survive from a start with parallel spins.", "The band gap is direct, at Γ."]}, "run_times": {"relaxation_and_ground_state": ["r²SCAN single point, 2 runs (18 atoms): 18 s (196 k-points) and 20 s (48 k-points, spin-polarised) on 4 vCPUs (AMD EPYC).", "r²SCAN relaxation (18 atoms, 48 k-points, 4 steps): 13 s on 4 vCPUs (AMD EPYC).", "r²SCAN single point with band energies (18 atoms, 48 k-points, bands at 48 k-points): 10 s on 16 vCPUs (AMD EPYC).", "r²SCAN single point with band energies (18 atoms, 48 k-points, bands at 3 k-points): 9 s on 4 vCPUs (AMD EPYC).", "Together these used 6.7 vCPU-minutes."]}}